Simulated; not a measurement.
{"formula": "Pd4InGa3", "space_group": "R3", "property": "plasma frequency and Fermi velocity", "method": {"name": "r²SCAN", "program": "The DFT code and BoltzTraP2 26.3.1", "known_error": "In our tests on 28 metals, its plasma frequencies missed the measured ones by 13% in the median and were mostly too high, most of all in the magnets Fe and FeSn, at 1.7 and 2.6 times the measured."}, "notes": ["BoltzTraP2 interpolated the bands from 742 irreducible k-points. The sums over the Fermi surface are at 300 K, without spin–orbit coupling. The plasma frequency is Drude's, unscreened. All electrons are taken to have one mean free path λ, which isn't calculated. Correlations that make electrons heavier are left out."], "values": {"plasma_frequency_eV": 4.68, "rms_fermi_velocity_1e5_m_per_s": 6.89, "resistivity_times_mean_free_path_1e-16_ohm_m2": 16.1, "lowest_plasma_frequency_eV": 4.57, "highest_plasma_frequency_eV": 4.73, "resistivity_times_mean_free_path_along_best_axis_1e-16_ohm_m2": 15.6, "resistivity_times_mean_free_path_along_worst_axis_1e-16_ohm_m2": 17.0}, "structure": {"cell": {"a": 6.992, "c": 8.841}, "sites": [["Pd", "3a", 0, 0, 0], ["Pd", "9b", 0.0127, 0.7562, 0.4649], ["In", "3a", 0, 0, 0.6968], ["Ga", "9b", 0.1079, 0.3958, 0.9042]], "relaxed_in": "r²SCAN", "starting_structure": "a calculated one from the Open Quantum Materials Database"}, "ground_state": {"method": "r²SCAN", "program": "dft", "energy_above_hull_meV_per_atom": 24, "magnetic_order": "none"}, "notes_on_the_results": {"notes": ["The plasma frequency is 4.73 eV in the ab plane and 4.57 along c, with a root mean square of 4.68. On their own k-mesh, these sums have 0.28 states per eV and atom at the Fermi level.", "The resistivity times λ is 15.6 × 10⁻¹⁶ Ω m² in the ab plane and 17.0 along c, with a harmonic mean of 16.1."]}, "run_times": {"this_property": ["r²SCAN single point with band energies (8 atoms, 432 k-points, bands at 112 k-points): 36 s on 4 vCPUs (AMD EPYC).", "r²SCAN single point with band energies, 4 runs (8 atoms, 432 k-points): from 13 s (bands at 320 k-points) to 34 s (bands at 742 k-points) on 16 vCPUs (AMD EPYC), summing to 85 s.", "BoltzTraP2, band interpolation and Boltzmann transport, 3 runs (8 atoms, 4 bands): from 6 s (112 irreducible k-points) to 7 s (742 irreducible k-points) on 4 vCPUs (AMD EPYC), summing to 19 s.", "Together these used 26 vCPU-minutes."]}}